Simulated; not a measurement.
{"formula": "Na2Cu2PoO6", "space_group": "C2/m", "property": "refractive index and optical absorption", "method": {"name": "r²SCAN by independent particles, moved to HSE06's gap, without excitons, local fields, phonons or spin–orbit coupling", "program": "dft", "known_error": "We have no test on magnets, and in our tests on 54 other crystals with direct gaps over 1.2 eV, it missed the refractive index measured below the gap by 3% on average."}, "notes": ["Spin–orbit coupling, which is left out, may change the gap and this spectrum.", "The onsets share the error of HSE06's gap. In our tests on nine magnetic oxides of copper, HSE06's gap was always wider than the measured one, by 1.4 eV on average.", "The remaining notes are on the crystal's structure and ground state.", "Nearly all the compounds of Po from which the hull is built are copies of like elements' compounds, so a missing competing phase is likelier than usual.", "r²SCAN can choose the wrong magnetic order, or give one to a crystal that really has none."], "caution": "Some of these results are doubtful; see the notes after them.", "structure": {"cell": {"a": 5.957, "b": 8.818, "c": 6.052, "beta": 115}, "sites": [["Na", "4g", 0, 0.1858, 0], ["Cu", "4h", 0, 0.3373, 0.5], ["Po", "2c", 0, 0, 0.5], ["O", "4i", 0.2565, 0, 0.3394], ["O", "8j", 0.1865, 0.1752, 0.7212]], "relaxed_in": "r²SCAN", "starting_structure": "a guess, made by putting other elements into another crystal's structure, with its cell estimated from like compounds, by learned potentials and a fit to DFT's volumes"}, "values": {"refractive_index_at_long_wavelengths": 2.04, "electronic_permittivity": 4.16, "refractive_index_at_589_nm": 2.18, "refractive_index_at_589_nm_by_polarisation": {"at 9° from c": 1.92, "nearly perpendicular to the bc plane": 2.11, "along b": 2.46}, "birefringence_at_long_wavelengths": 0.406, "birefringence_at_589_nm": 0.541, "abbe_number": null, "onset_of_direct_absorption_at_1_per_μm_eV": 2.58, "onset_above_band_gap_eV": 0.28, "onset_of_direct_absorption_at_10_per_μm_eV": 3.12, "direct_absorption_at_589_nm_per_μm": 0, "efficiency_of_an_ideal_solar_cell_0.5_μm_thick_by_direct_absorption_percent": 10.6}, "ground_state": {"method": "r²SCAN", "program": "dft", "energy_above_hull_meV_per_atom": 49, "magnetic_order": "antiferromagnetic"}, "notes_on_the_results": {"notes": ["Every transition is moved up by 1.38 eV, which makes the least direct gap 2.42 eV, as in HSE06. The band gap in HSE06 is 2.30 eV, and without phonons nothing is absorbed between the two.", "The transition across r²SCAN's least direct gap is weak: its Kane energy 2|p|²/m is 0.04 eV, as a mean over polarisations. The first transition at that point whose mean Kane energy is 1 eV or more lies 2.26 eV higher.", "Some polarisation reaches 1 per μm at 2.43 eV, and at 2.88 eV all of them do, a spread of 0.45 eV. The first polarisation lies at 28° from a and the last perpendicular to the ab plane, 60° apart.", "Up to 9 eV, the mean ε₂, smoothed by 0.1 eV, has peaks of 2.5 at 3.2 eV, 3.9 at 5.5 eV, 2.6 at 6.1 eV and 4.6 at 8.8 eV.", "The mean index rises by 0.1760 from 656 to 486 nm, for an Abbe number of 6.7, which doesn't count, since the crystal absorbs at or near those wavelengths.", "Sunlight (AM1.5G) offers 9.0 mA/cm² above the band gap of 2.30 eV, of which a film 500 nm thick on a mirror, with no reflection at its front, absorbs 5.8 by direct transitions. With only the radiative loss of a perfect absorber with that gap, a film's efficiency would be 10.6%. That is as uncertain as the absorption near the edge.", "The shift exceeds the gap that it corrects, so the strength of the absorption near the edge is uncertain. Where that absorption is strong, the index is uncertain too, even at long wavelengths. In a magnet one shift for all transitions is crude, and those within an ion's own shell, which colour many such crystals, are missing. With Po, spin–orbit coupling could lower the edge by anything from almost nothing to about 1.2 eV, and no value from this spectrum is corrected for that. If p, d or f levels of Po form a band edge, spin–orbit coupling mixes them, which can brighten a weak or forbidden transition, though not one that parity forbids, and can shrink the spread between polarisations.", "The remaining notes are on the crystal's structure and ground state.", "Without a U, the gap in r²SCAN of a compound with moments on an open d shell can be several times too narrow."]}, "run_times": {"this_property": ["HSE06 single point with band energies (22 atoms, 24 k-points, bands at 6 k-points, spin-polarised): 52 s on 16 vCPUs (AMD EPYC).", "r²SCAN single point with independent-particle optics, 2 runs (22 atoms, 144 k-points, spin-polarised): 2.4 min (1 k-point for the optics, 29 empty bands) and 17 min (64 empty bands, k·p interpolation between the k-points) on 16 vCPUs.", "Together these used 5.3 vCPU-hours."]}}